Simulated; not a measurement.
{"formula": "YHf2F11", "space_group": "Ibam", "property": "lattice thermal conductivity", "of": {"temperature_K": 600}, "method": {"name": "the phonons' Boltzmann equation with three-phonon, four-phonon and isotope scattering, and wave-like tunnelling between branches, on forces from r²SCAN", "program": "The DFT code, phono3py 4.13 and FourPhonon 1.3, with our own scripts for the force constants", "known_error": "In our tests near 300 K, some in PBEsol, crystals that were too anharmonic for this method or had imaginary modes came out at 0.3 to 4 times the measured value."}, "notes": ["The crystal is taken as perfectly ordered, and any mixing of its elements on one kind of site, as in a solid solution, would usually lower the conductivity, and greatly if their masses differ widely.", "An element's sites are numbered in the order in which the structure lists them.", "Wavevectors q are in the reciprocal axes of the conventional cell.", "The values leave out spin–orbit coupling.", "The remaining notes are on the crystal's structure and ground state.", "The gap of a halide in r²SCAN is typically 25 to 35% too narrow, by our tests."], "caution": "Some of these results are doubtful; see the notes after them.", "values": {"conductivity_W_per_m_K": null}, "structure": {"cell": {"a": 7.698, "b": 9.872, "c": 10.589}, "sites": [["Y", "4a", 0, 0, 0.25], ["Hf", "8j", 0.1365, 0.3186, 0], ["F", "4d", 0.5, 0, 0], ["F", "8j", 0.129, 0.7176, 0], ["F", "16k", 0.1011, 0.1814, 0.1399], ["F", "16k", 0.2297, 0.0751, 0.3675]], "relaxed_in": "r²SCAN", "starting_structure": "a calculated one from the Alexandria database"}, "ground_state": {"method": "r²SCAN", "program": "dft", "energy_above_hull_meV_per_atom": 7, "magnetic_order": "none"}, "notes_on_the_results": {"notes": ["The conductivity isn't settled, since at 600 K the calculated widths of its phonons are on average 15.6% of their frequencies, counting none as over 100%, and we trust this perturbation theory only up to 8%. Without four-phonon scattering, whose calculated rates are unsure once they are so high, the mean width would be 9.6%. The fitted force constants give no imaginary phonon.", "The solution itself came to 1.05 W/(m K), as a mean over directions. That and the figures below may be far off, and count as no values. In our tests, crystals that were too anharmonic mostly came out at 0.4 to 0.9 times their measured conductivities, but CuI at 4 times. The force constants were fitted to the forces in 50 randomly displaced supercells, with Born charges found by perturbation theory with r²SCAN.", "By direction, the solution came to 1.25 W/(m K) along a, 1.18 along b and 0.72 along c.", "The heat capacity is 2.75 MJ/(m³ K). In displacements as large as classical thermal motion's, the cubic forces are 23% of the harmonic ones. The strongest bonds set that figure, which says little of a loosely held atom. Over all the modes, most of which carry little heat, the phonons' widths are on average 15.6% of their frequencies, and would be 9.6% without four-phonon scattering. Four-phonon collisions make 29% of the scattering of those that carry the heat.", "Half of the heat is carried by phonons below 73 cm⁻¹, and nine tenths below 283, in a spectrum that reaches 675 and whose widest gap runs from 377 to 418. Half is carried by free paths of over 0.78 nm, in modes that hold 1.9% of the heat capacity. Half is carried by phonons that are faster than 2.1 km/s, and half by those that live longer than 0.41 ps. These medians follow whichever modes still carry the heat, so more scattering can raise them.", "By frequency, in steps of 50 cm⁻¹ from zero, the shares of the heat are 40, 21, 10, 9, 7, 4 and 4%, with 5% above 350. By branch, counted from the lowest at each wavevector, the first 6 carry 7, 28, 5, 5, 4 and 3%, and the other 78 together 49%.", "These are the 8 modes with the largest shares of the heat on this mesh of 250 wavevectors, each with its number of equivalent wavevectors, its frequency, speed and lifetime, and their joint share: branch 2 at q = (0, 1/5, 0), ×2, 25 cm⁻¹, 3.6 km/s, 11 ps, 6.2%; branch 2 at q = (0, 1/5, 1/5), ×4, 31 cm⁻¹, 3.2 km/s, 7.5 ps, 5.8%; branch 2 at q = (0, 0, 1/5), ×2, 20 cm⁻¹, 3.1 km/s, 14 ps, 5.2%; branch 2 at q = (1/5, 1/5, 0), ×4, 38 cm⁻¹, 3.3 km/s, 3.5 ps, 3.3%; branch 1 at q = (0, 1/5, 1/5), ×4, 25 cm⁻¹, 2.6 km/s, 5.0 ps, 2.4%; branch 5 at q = (1/5, 0, 0), ×2, 55 cm⁻¹, 6.0 km/s, 0.95 ps, 2.0%; branch 3 at q = (1/5, 0, 0), ×2, 31 cm⁻¹, 3.6 km/s, 2.4 ps, 1.8%; branch 4 at q = (0, 1/5, 0), ×2, 40 cm⁻¹, 5.7 km/s, 1.2 ps, 1.6%. The modes nearest Γ also stand for the longer waves that the mesh misses, so their shares, and those of the lowest frequencies, depend on the mesh. The four-phonon rates are sampled at random, so the lifetime and share of a mode that is scattered mostly that way can be far off.", "It would be 24% higher without four-phonon scattering, the same with one isotope of each element, and the same by relaxation times, which treat every collision as resisting the flow. Tunnelling between modes gives 69% of it, or 0.73 W/(m K), which is left out of the shares of the heat above. Our own correction for the longest sound waves, which phono3py's mesh samples poorly, gives 4% of the conductivity. In grains of 100 nm, whose walls scatter every phonon, it is 1.03 W/(m K), or 98% as much. That includes 0.73 W/(m K) of tunnelling, which was calculated again with the walls' scattering added to the modes' widths. Of the heat in those grains, tunnelling aside, half is carried below 78 cm⁻¹ and nine tenths below 292, and the lowest three branches carry 36%. With tunnelling, the conductivity within such a grain is 1.24 W/(m K) along a, 1.14 along b and 0.70 along c. Tunnelling isn't calculated again for the mean values without four-phonon scattering and with one isotope of each element, but is held at 0.73 W/(m K).", "By the fitted force constants, the lowest optical mode at Γ is 27 cm⁻¹, with 91% of its kinetic energy on F (58% on F3 and 18% on F4); and the lowest mode of the waves that double the cell, at q = (1/2, 1/2, 0), is 37 cm⁻¹, with 86% of its kinetic energy on F (37% on F3 and 20% on F1) and 14% on Hf. Under 40 cm⁻¹ the fit can be off by tens of cm⁻¹, and can hide a weak instability. A mode can be low because its atoms are heavy, so these shares needn't show which atom is held most loosely.", "At 600 K its phonons are strongly damped. Heat then also shifts their frequencies, which is left out, and can change the value by a third or more.", "A separate calculation of its harmonic spectrum, by frozen waves, found no imaginary mode at its own wavevectors."]}, "run_times": {"this_property": ["Drawing of randomly displaced supercells: 2 s on 4 vCPUs (AMD EPYC).", "r²SCAN single point, 54 runs: from 12 s (112 atoms, 2 k-points) to 63 s (140 atoms, 2×2×2 k-mesh) on 16 vCPUs, summing to 19 min.", "r²SCAN DFPT permittivity and Born charges with their ground state (28 atoms, 3×3×3 k-mesh, further k-points of its own for the field's response): 18 s on 16 vCPUs (AMD EPYC).", "phono3py and FourPhonon, phonon Boltzmann transport with three-phonon scattering and randomly sampled four-phonon processes, after a fit of force constants to given forces (28 atoms, 250 three-phonon q-points): 6.7 min on 16 vCPUs (AMD EPYC).", "Together these used 7.0 vCPU-hours."]}}